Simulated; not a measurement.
{"formula": "K2Ir(NH3)Cl5", "space_group": "Pnma", "property": "refractive index and optical absorption", "method": {"name": "r²SCAN by independent particles, moved to HSE06's gap, without excitons, local fields, phonons or spin–orbit coupling", "program": "dft", "known_error": "In our tests on 54 crystals with direct gaps over 1.2 eV, it missed the refractive index measured below the gap by 3% on average, while Abbe numbers were about a quarter too high, and absorption near the edge was often only half the measured."}, "notes": ["If p, d or f levels of Ir form a band edge, spin–orbit coupling mixes them, which can brighten a weak or forbidden transition, though not one that parity forbids.", "If this gap lies between the filled and the empty d levels of Ir, excitations within that shell can absorb light far below it.", "The onsets share the error of HSE06's gap. We have no test on such crystals, and in our tests on nine compounds of Pd, Pt or Ir without moments, none an oxide, fluoride or chloride, HSE06 missed the measured gap by 0.3 eV on average, either way.", "The remaining notes are on the crystal's structure and ground state.", "In our tests on compounds of Rh, Ir, Pd, Pt or Au with oxygen or a halogen, the gap in r²SCAN was typically 30 to 50% narrower than HSE06's, which may itself be too wide.", "With spin–orbit coupling a gap in r²SCAN is usually too narrow, so it needn't be nearer the real one than the gap without."], "caution": "Some of these results are doubtful; see the notes after them.", "values": {"refractive_index_at_long_wavelengths": 1.74, "electronic_permittivity": 3.04, "refractive_index_at_589_nm": 1.77, "refractive_index_at_589_nm_by_polarisation": {"along a": 1.76, "along b": 1.79, "along c": 1.77}, "birefringence_at_long_wavelengths": 0.033, "birefringence_at_589_nm": 0.037, "abbe_number": 36, "onset_of_direct_absorption_at_1_per_μm_eV": 4.02, "onset_above_band_gap_eV": 0.47, "onset_of_direct_absorption_at_10_per_μm_eV": 5.84, "direct_absorption_at_589_nm_per_μm": 0, "efficiency_of_an_ideal_solar_cell_0.5_μm_thick_by_direct_absorption_percent": 0.1}, "structure": {"cell": {"a": 13.567, "b": 9.783, "c": 7.27}, "sites": [["K", "8d", 0.1563, -0.0016, 0.119], ["Ir", "4c", 0.3889, 0.25, 0.1923], ["N", "4c", 0.0098, 0.25, 0.4753], ["H", "4c", 0.0745, 0.25, 0.4037], ["H", "8d", 0.0121, 0.1656, 0.5576], ["Cl", "4c", 0.2458, 0.25, 0.3847], ["Cl", "4c", 0.2906, 0.25, 0.9235], ["Cl", "4c", 0.4932, 0.25, 0.4542], ["Cl", "8d", 0.1089, 0.5092, 0.6919]], "relaxed_in": "r²SCAN", "starting_structure": "a calculated one from the Materials Project"}, "ground_state": {"method": "r²SCAN", "program": "dft", "energy_above_hull_meV_per_atom": 0, "magnetic_order": "none"}, "notes_on_the_results": {"notes": ["Every transition is moved up by 1.21 eV, which makes the least direct gap 3.55 eV, as in HSE06. That is also its band gap.", "The transition across r²SCAN's least direct gap, at Γ, is forbidden or nearly so: its Kane energy 2|p|²/m is under 0.01 eV. The first transition at that point whose mean Kane energy is 1 eV or more lies 2.55 eV higher.", "Direct absorption that is under 1 per μm, but can still matter in a thick piece, begins at the least direct gap of 3.55 eV.", "The polarisations' onsets lie close together: their spread, from where one reaches 1 per μm to where all do, is 0.02 eV.", "Up to 11 eV, the mean ε₂, smoothed by 0.1 eV, has peaks of 0.17 at 4.3 eV, 2.4 at 6.4 eV, 3.5 at 8.0 eV and 3.4 at 10.4 eV.", "Spin–orbit coupling, which is left out, narrows the least direct gap by 0.18 eV, and may move the onsets by as much.", "The remaining notes are on the crystal's structure and ground state.", "The ground state's band edges weren't searched for again with spin–orbit coupling, so its gap with that may be too wide."]}, "run_times": {"this_property": ["HSE06 single point with band energies (48 atoms, 8 k-points, bands at 5 k-points): 37 s on 32 vCPUs (AMD EPYC).", "r²SCAN single point with independent-particle optics (48 atoms, 16 k-points, 360 bands, k·p interpolation between the k-points): 80 s on 16 vCPUs (AMD EPYC).", "r²SCAN single point with independent-particle optics (48 atoms, 16 k-points, 1 k-point for the optics, 96 empty bands): 34 s on 16 vCPUs (AMD EPYC).", "Together these used 50 vCPU-minutes."]}}